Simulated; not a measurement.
{"formula": "HgCd3S4", "space_group": "P-43m", "property": "point defect", "of": {"defect": "S on Hg's site"}, "method": {"name": "DD-RSH-CAM supercell at one k-point, with the atoms held where r²SCAN+rVV10 left them after a search in PBEsol, and corrected for its size", "program": "VASP 6.6.1, with our DFT code for the band gap and the permittivities, and pydefect 0.10.1 for the correction", "known_error": "This sort of defect wasn't checked systematically, but donors' levels deeper than 0.1 eV were 0.4 eV from measured ones on average, and anion vacancies' 0.2 eV."}, "notes": ["Charges from +4 to −2 were calculated, in a supercell of 48 atoms whose images lie 10.2 Å apart. There, at one mean-value k-point, away from Γ, VASP relaxed 25 defect structures with PBEsol, and then, with r²SCAN+rVV10, the best at each charge that the defect held. A relaxation stops, often at its first step in the second functional, once it is predicted to gain under 4 meV more in the first or 8 meV in the second, and that gain is counted. One that runs out of steps may have up to 50 meV left. The size correction (after Kumagai and Oba) uses a static permittivity of 11.4.", "Only the nearest neighbours are listed, so longer bonds may be left out.", "The remaining notes are on the crystal's structure and ground state.", "Without spin–orbit coupling, a narrow gap in r²SCAN+rVV10 of a compound of Sb, Te, Hg or Tl can be too wide as well as too narrow."], "caution": "Some of these results are doubtful; see the notes after them.", "values": {"host_band_gap_eV": 2.11, "stable_charges": null, "transition_levels": [{"charges": "+3/+1", "above_valence_band_eV": null, "below_conduction_band_eV": null}, {"charges": "+1/0", "above_valence_band_eV": 0.96, "below_conduction_band_eV": 1.15}, {"charges": "0/-1", "above_valence_band_eV": 2.0, "below_conduction_band_eV": 0.11}, {"charges": "-1/-2", "above_valence_band_eV": 2.08, "below_conduction_band_eV": 0.03}]}, "structure": {"cell": {"a": 5.861}, "sites": [["Hg", "1a", 0, 0, 0], ["Cd", "3c", 0, 0.5, 0.5], ["S", "4e", 0.2518, 0.2518, 0.2518]], "relaxed_in": "r²SCAN+rVV10", "starting_structure": "a calculated one from the Alexandria database"}, "ground_state": {"method": "r²SCAN+rVV10", "program": "our DFT code", "energy_above_hull_meV_per_atom": 15, "magnetic_order": "none"}, "notes_on_the_results": {"notes": ["VASP then ran DD-RSH-CAM on six of the defect's structures and on the perfect cell, with the atoms held. Those are the states that were stable in r²SCAN or might become so, and the hybrid hasn't tested any other charge. The valence-band top is the perfect cell's highest level, moved by r²SCAN's step from its k-point to the true top, and the gap of 2.1 eV is DD-RSH-CAM's by our DFT code. These values leave out spin–orbit coupling, which hardly changes the ground state's gap. DD-RSH-CAM's share of exact exchange falls from 100% at short range to 16% at long range, which is the inverse of the crystal's electronic permittivity, and is half way between at 0.4 Å.", "At a charge of +2 it was run only without spin, between two states that have spin. So a lower state there may have been missed, and the level that skips it isn't settled.", "As the Fermi level rises through the gap, the defect's charge seems to go from +3 to +1, then 0, then −1, then −2. (+3/+1) isn't settled, and came out 0.37 eV above the valence-band top and 1.74 eV below the conduction-band bottom. It takes more than one electron at once, but there the charge +2 lies 0.03 eV higher, so near that a negative U isn't shown. (+1/0) lies 0.96 eV above the valence-band top and 1.15 eV below the conduction-band bottom. (0/−1) lies 2.00 eV above the valence-band top and 0.11 eV below the conduction-band bottom. (−1/−2) lies 2.08 eV above the valence-band top and 0.03 eV below the conduction-band bottom.", "Counting from the valence-band top, the study from r²SCAN+rVV10's energies, in HSE06's gap of 1.7 eV, has (+2/+1) at 0.15 eV; (+1/0) at 0.62 eV; (0/−1) at 1.53 eV; (−1/−2) at 1.57 eV. That puts (+2/+1) 1.51 eV, (+1/0) 1.05 eV, (0/−1) 0.13 eV and (−1/−2) 0.09 eV below HSE06's conduction-band bottom.", "At a charge of +3, with one unpaired electron and 67% of the atoms' spin on one S, it has 3 S at 2.07 to 2.12 Å, where Hg had 4 S at 2.56 Å (of which 1 S is now 2.90 Å away). At a charge of +1, with one unpaired electron and 81% of the atoms' spin on three S, it has 2 S at 2.11 Å, where Hg had 4 S at 2.56 Å (of which 2 S are now 2.93 Å away), and lies 0.5 Å off the site. At a charge of 0, it has 3 S at 2.18 to 2.75 Å, where Hg had 4 S at 2.56 Å (of which 1 S is now 3.30 Å away), and lies 0.9 Å off the site. At a charge of −1, with one unpaired electron and 64% of the atoms' spin on one S, it has 1 S at 2.10 Å, where Hg had 4 S at 2.56 Å (of which 3 S are now 2.83 to 3.39 Å away), and lies 1.2 Å off the site. At a charge of −2, it has 1 S at 2.16 Å and 2 Cd at 2.61 Å, where Hg had 4 S at 2.56 Å (of which 3 S are now 3.09 to 3.65 Å away), and lies 1.9 Å off the site, and one S atom has moved 1.2 Å away from the defect's site.", "At a charge of +2, DD-RSH-CAM leaves a force of 0.8 eV/Å, net of any in the perfect cell, on an atom of a localised state that misses being stable by 0.03 eV, so that state might gain up to some tenths of an eV by relaxing.", "That near the conduction-band bottom, and at so high a charge, (−1/−2) may not lie in the gap at all, given the error of the correction for the cell's size.", "The charge −1 is stable by only 0.04 eV, which is within this method's error, so it may not be stable at all."]}, "run_times": {"this_property": ["Our DFT code, r²SCAN DFPT permittivity and Born charges with their ground state (8 atoms, 108 k-points, 500-point k-mesh for the density and further k-points of its own for the field's response): 65 s on 4 vCPUs (AMD EPYC).", "Our DFT code, RPA@r²SCAN dielectric matrix at one q-point with its ground state (8 atoms, 4 k-points, 840 empty bands, 150 eV screening cutoff): 14 s on 16 vCPUs (AMD EPYC).", "Our DFT code, DD-RSH-CAM single point (8 atoms, 5×5×5 k-mesh): 38 s on 16 vCPUs (AMD EPYC).", "Our DFT code, r²SCAN single point, 2 runs (8 atoms): 5 s (54 k-points) and 10 s (256 k-points) on 4 vCPUs (AMD EPYC).", "Our DFT code, r²SCAN single point with band energies, 3 runs (8 atoms): from 6 s (5×5×5 k-mesh, bands at 4 k-points) to 8 s (54 k-points, bands at 19 k-points) on 4 vCPUs (AMD EPYC), summing to 21 s.", "Our DFT code, HSE06 single point (8 atoms, 5×5×5 k-mesh): 24 s on 16 vCPUs (AMD EPYC).", "Our DFT code, r²SCAN DFPT Γ-point phonons, permittivity and Born charges with their ground state (8 atoms, 108 k-points, 500-point k-mesh for the density and further k-points of its own for the field's response): 48 s on 16 vCPUs (AMD EPYC).", "pydefect, finite-size charge corrections, 31 runs: 2 to 3 s each on 4 vCPUs, summing to 65 s.", "Its runs, timed or not, include those on the perfect crystal, and the semilocal search for the defect's structures."]}}